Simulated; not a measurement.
{"formula": "In3AsO7", "space_group": "C222_1", "property": "effective masses", "method": {"name": "r²SCAN without spin–orbit coupling or phonons, as the bare bands' conductivity masses, averaged over each edge's carriers at 300 K", "program": "The DFT code and BoltzTraP2 26.3.1", "known_error": "In our tests against HSE06 with spin–orbit coupling, r²SCAN's mean masses were 8% off for the electrons of 12 semiconductors and 13% off for the holes of nine, which were mostly too light."}, "notes": ["A carrier's mass is the harmonic mean over directions.", "The distance to the next band is the least at one k-point, among the states within 0.1 eV of the edge.", "Coordinates of k are in the reciprocal axes of the conventional cell.", "The remaining notes are on the crystal's structure and ground state.", "The gap of an oxide of Zn, Cd, In or tetravalent Sn in r²SCAN is often half the real one."], "values": {"electron_mass_mₑ": 0.21, "electron_masses_by_direction_mₑ": {"along c": 0.21, "along a": 0.21, "along b": 0.22}, "electron_density_of_states_mass_mₑ": 0.21, "effective_density_of_conduction_states_at_300_K_per_cm3": 2.4e+18, "conduction_bottom_at": "Γ", "distance_to_the_next_conduction_band_eV": 3.13, "hole_mass_mₑ": 1.5, "hole_masses_by_direction_mₑ": {"along a": 0.8, "along c": 1.7, "along b": 5.6}, "hole_density_of_states_mass_mₑ": 1.9, "effective_density_of_valence_states_at_300_K_per_cm3": 6.3e+19, "valence_top_at": "zone-boundary point k = (0, 1, 0)", "distance_to_the_next_valence_band_eV": 0.16}, "structure": {"cell": {"a": 7.125, "b": 9.996, "c": 7.019}, "sites": [["In", "4a", 0.0196, 0, 0], ["In", "8c", 0.2379, 0.2652, 0.7522], ["As", "4a", 0.5015, 0, 0], ["O", "4b", 0, 0.1286, 0.25], ["O", "4b", 0, 0.5493, 0.25], ["O", "4b", 0, 0.86, 0.25], ["O", "8c", 0.1825, 0.3738, 0.0256], ["O", "8c", 0.1903, 0.3768, 0.4775]], "relaxed_in": "r²SCAN", "starting_structure": "a calculated one from the Alexandria database"}, "ground_state": {"method": "r²SCAN", "program": "dft", "energy_above_hull_meV_per_atom": 25, "magnetic_order": "none"}, "run_times": {"this_property": ["r²SCAN single point with band energies, 6 runs (22 atoms, 48 k-points): from 11 s (bands at 42 k-points) to 46 s (bands at 320 k-points) on 16 vCPUs (AMD EPYC), summing to 2.7 min.", "BoltzTraP2, band interpolation and Boltzmann transport (22 atoms, 5 bands, 468 irreducible k-points): 13 s on 4 vCPUs (AMD EPYC).", "Together these used 44 vCPU-minutes."]}}